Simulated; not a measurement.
{"formula": "YSc2As", "space_group": "Cmcm", "property": "altermagnetism and spin splitting", "method": {"name": "r²SCAN", "program": "dft", "known_error": "Its classing of a given order agreed with a second analysis for all 137 antiferromagnets in our tests, so it is as sure as the calculated order and structure."}, "notes": ["The remaining notes are on the crystal's structure and ground state.", "r²SCAN can give a metal moments that are too large, or that the real one lacks, and can choose the wrong order."], "structure": {"cell": {"a": 3.903, "b": 11.247, "c": 8.53}, "sites": [["Y", "4c", 0, 0.0592, 0.25], ["Sc", "8f", 0, 0.3577, 0.0533], ["As", "4c", 0, 0.7608, 0.25]], "relaxed_in": "r²SCAN", "starting_structure": "a calculated one from the Alexandria database"}, "values": {"is_altermagnet": false, "largest_spin_moment_within_a_sphere_μB": 0.41, "best_other_order_less_best_altermagnet_meV_per_magnetic_atom": -11}, "ground_state": {"method": "r²SCAN", "program": "dft", "energy_above_hull_meV_per_atom": 53, "magnetic_order": "antiferromagnetic"}, "notes_on_the_results": {"notes": ["In the calculated order, spins are parallel out to 3.24 Å, and opposed in all of the Sc–Sc pairs at 3.33 Å and in none at 3.36 Å. The real crystal's pattern can be another.", "It isn't an altermagnet, since a translation takes one spin's atoms to the other's, which makes the two spins' bands the same at every k-point. Of the orders that were searched, the best altermagnet lies 11 meV per Sc higher."]}}